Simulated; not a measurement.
{"series": "Core levels of the products of the adsorption of the compounds MI4 on bare α-Al₂O₃(0001)", "what_changes": "the central atom M", "about": "These values are gathered from the members' own records, and the series may have further members that aren't given here. A pair of members is compared in the methods that have both. The methods disagree on it if two put it in opposite orders, each by more than any stated margin, and it's otherwise too close to tell if one is within that margin. Signs are counted likewise. A percentage is null where the mean size is within the margin. Agreement between methods doesn't show that they're right.", "quantities": [{"quantity": "shift of the named atom's line from the free molecule's, in eV", "methods_and_checks": ["Plane-wave PAW DFT in VASP 6.6.1, as the difference of total energies with and without a core hole, corrected on a surface for the hole's periodic images. Each functional takes the same structure, which r²SCAN+rVV10 in our DFT code relaxed, mostly from a learned potential's proposal. Each element's binding energies are tied to one measured line, so the functionals' agreement on their size shows little, and it's their changes between members that test them. The runs have a frozen core, and on our test molecules r²SCAN's 2p shifts of Al, Si, P and S were on average 6 to 7% larger than all-electron PySCF's, by up to 0.6 eV, and some metals' were off by as large a share or more. A small shift whose initial- and final-state parts nearly cancel can be off by a larger one. A member with unlike atoms of an element gives the sort that its note names. Unless the quantity names an element, that atom can be of another element from one member to the next, as the one that binds comes first. Outside metals each face has its own zero, its vacuum level, so a change of binding energy between faces includes that of their potentials, and spectra wouldn't show it as it stands. Members can differ in their site and coverage, and their own records have the known errors."], "members": [{"member": "SiI4", "note": "2p3/2 of Si in I3Si, bonded to 3 I, and to O of the surface; counted from free SiI4's Si bonded to 4 I; its sort is unchecked against measurements", "r²SCAN": -0.95, "HSE06": -0.9, "PBEsol": -1.01}, {"member": "HfI4", "note": "4f7/2 of Hf in HfI3, bonded to 3 I, and to 3 O of the surface; counted from free HfI4's Hf bonded to 4 I; its own record has a doubt; its sort is unchecked against measurements. Its energy was slow to settle, probably as electrons drifted into a level that the hole pulls down, so every functional's value may include some or all of that transfer.", "HSE06": -0.46, "PBEsol": -0.58}]}, {"quantity": "I 3d5/2 binding energy from the clean face's vacuum level, in eV", "methods_and_checks": ["Plane-wave PAW DFT in VASP 6.6.1, as the difference of total energies with and without a core hole, corrected on a surface for the hole's periodic images. Each functional takes the same structure, which r²SCAN+rVV10 in our DFT code relaxed, mostly from a learned potential's proposal. Each element's binding energies are tied to one measured line, so the functionals' agreement on their size shows little, and it's their changes between members that test them. The runs have a frozen core, and on our test molecules r²SCAN's 2p shifts of Al, Si, P and S were on average 6 to 7% larger than all-electron PySCF's, by up to 0.6 eV, and some metals' were off by as large a share or more. A small shift whose initial- and final-state parts nearly cancel can be off by a larger one. A member with unlike atoms of an element gives the sort that its note names. Unless the quantity names an element, that atom can be of another element from one member to the next, as the one that binds comes first. Outside metals each face has its own zero, its vacuum level, so a change of binding energy between faces includes that of their potentials, and spectra wouldn't show it as it stands. Members can differ in their site and coverage, and their own records have the known errors."], "members": [{"member": "SiI4", "note": "3d5/2 of I in I3Si, bonded to Si, and to Al of the surface; its sort is unchecked against measurements", "r²SCAN": 625.98, "HSE06": 626.01, "PBEsol": 625.94}, {"member": "TiI4", "note": "Its energy was slow to settle, probably as electrons drifted into a level that the hole pulls down, so every functional's value may include some or all of that transfer.", "HSE06": 625.43}, {"member": "HfI4", "note": "3d5/2 of I in HfI3, bonded to Hf, and to Al of the surface; its sort is unchecked against measurements", "r²SCAN": 625.67, "HSE06": 625.71, "PBEsol": 625.68}]}, {"quantity": "shift from the substrate's own line, of a surface atom that the species has changed, in eV", "methods_and_checks": ["Plane-wave PAW DFT in VASP 6.6.1, as the difference of total energies with and without a core hole, corrected on a surface for the hole's periodic images. Each functional takes the same structure, which r²SCAN+rVV10 in our DFT code relaxed, mostly from a learned potential's proposal. Each element's binding energies are tied to one measured line, so the functionals' agreement on their size shows little, and it's their changes between members that test them. The runs have a frozen core, and on our test molecules r²SCAN's 2p shifts of Al, Si, P and S were on average 6 to 7% larger than all-electron PySCF's, by up to 0.6 eV, and some metals' were off by as large a share or more. A small shift whose initial- and final-state parts nearly cancel can be off by a larger one. A member with unlike atoms of an element gives the sort that its note names. Unless the quantity names an element, that atom can be of another element from one member to the next, as the one that binds comes first. Outside metals each face has its own zero, its vacuum level, so a change of binding energy between faces includes that of their potentials, and spectra wouldn't show it as it stands. Members can differ in their site and coverage, and their own records have the known errors."], "members": [{"member": "SiI4", "note": "1s of surface O bonded to Al, and to Si of the species; its sort is unchecked against measurements", "r²SCAN": 1.08, "HSE06": 1.11, "PBEsol": 1.02}, {"member": "TiI4", "note": "1s of surface O bonded to 3 Al, and to Ti of the species; its own record has a doubt; its sort is unchecked against measurements. Its energy was slow to settle, probably as electrons drifted into a level that the hole pulls down, so every functional's value may include some or all of that transfer.", "r²SCAN": 1.26, "HSE06": 1.42, "PBEsol": 1.19}, {"member": "HfI4", "note": "1s of surface O bonded to 3 Al, and to Hf of the species; its sort is unchecked against measurements", "r²SCAN": 1.39, "HSE06": 1.45, "PBEsol": 1.33}], "agreement": {"margin": 0.1, "all methods": {"on_each_member's_sign": {"agree": 3, "disagree": 0}, "on_each_pair's_order": {"agree": 2, "disagree": 0, "too_close_to_tell": 1}}, "HSE06 against r²SCAN": {"on_each_member's_sign": {"agree": 3, "disagree": 0}, "on_each_pair's_order": {"agree": 2, "disagree": 0, "too_close_to_tell": 1}, "mean_difference": 0.0833, "mean_absolute_difference_as_percent_of_the_mean_size": 6.7, "mean_absolute_difference_in_changes_between_members_as_percent_of_their_mean_size": 41.9}, "PBEsol against r²SCAN": {"on_each_member's_sign": {"agree": 3, "disagree": 0}, "on_each_pair's_order": {"agree": 3, "disagree": 0}, "mean_difference": -0.0633, "mean_absolute_difference_as_percent_of_the_mean_size": 5.1, "mean_absolute_difference_in_changes_between_members_as_percent_of_their_mean_size": 3.2}}}]}